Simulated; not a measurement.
{"property": "how strain changes a hop's barrier", "host": "α-Al2O3", "formula": "Al2O3", "defect": "an interstitial Ge", "symbol": "Ge_i", "method": "Plane-wave PAW DFT, in a supercell of 190 sites with one k-point away from Γ, Gaussian smearing of 0.01 eV and no symmetry, at 0 K and without vibrations, dispersion or spin–orbit coupling. The starts are the lowest form and the highest saddle of the lowest path for long-range travel that a search with elastic bands had found in r²SCAN, without strain and with an older build. r²SCAN relaxed the atoms to 0.005 eV/Å without strain, and to 0.01 at each strain of the series. The saddle, to twice those forces, came from a minimum-mode search that tested its curvature and order once but not its ends, and was mostly followed by relaxations across that mode and our own Newton steps along it. HSE06 and PBEsol each moved the atoms again, without strain. Each method has its own lattice and elastic constants, and its cutoff's middle is 570 eV in r²SCAN, 510 eV in HSE06 and 510 eV in PBEsol. Each relaxed cell was searched for lower electronic states. A strained one starts from the unstrained structure and magnetic order, so another form may come lower under strain. Dipoles come from the stress less the perfect supercell's, averaged over the defect's own symmetry.", "known_error": "This kind missed its check against measurements. The main methods missed five measured migration volumes, all small, by 93% of their mean size on average. Only one was in a host with a gap, germanium, where r²SCAN has the right sign but over twice the size. No saddle's anisotropy was checked. A migration volume can depend on the supercell's size, mostly in oxides and Ge. In r²SCAN a larger supercell changed 13 of 77 migration volumes by over 10% and 0.5 Å³, with a median of 19% among those. Ten of them were among the 32 in oxides, and two among the five in Ge.", "definitions": "Strain and stress are positive in tension. The conventional cell's a lies along x and its b in the plane of x and y, and tensors are listed as xx, yy, zz, yz, xz and xy. The elastic dipole is minus the formation energy's slope in the strain, with the atoms' chemical potentials fixed. The relaxation volume is that energy's slope in the pressure, where 1 Å³ is 6.24 meV/GPa. It's the crystal's change of volume at a fixed number of sites. An atom's listed neighbours are only its nearest, and may leave out bonds that are over about a tenth longer. The barrier is the saddle's energy over the lowest form's, which needn't lie beside it, and leaves out the defect's formation. The migration dipole is the saddle's less the mean over the lowest form's orientations, and a positive migration volume means that pressure raises the barrier. Under biaxial strain the crystal is a film on the named plane with a free face, and under uniaxial stress a bar along the named direction with free sides, both by linear elasticity. Slopes are for the printed orientation under each equivalent plane or direction. The series takes at each sign the one that lowers the energy most, as if the defect could turn, and does so for the form and the saddle separately, so it gives the easiest copy of this hop, which needn't be enough for long-range travel. The barrier's slopes hold only while a strain splits the lowest form's orientations by less than kT.", "notes": ["This charge needn't be the stable one at a given Fermi level.", "The series changes the barrier by more than the margin at which the search met another saddle on this path and another path's top. No such rival was strained, so at the larger strains this needn't be the barrier to travel.", "Without strain, one such path runs only within one plane, or any equivalent one, and the search found none as low that spreads further."], "host_crystal": {"space_group": "R-3c", "a_b_c_Å": {"r²SCAN": [4.759, 4.759, 12.996], "HSE06": [4.753, 4.753, 12.98], "PBEsol": [4.774, 4.774, 13.014]}, "volume_per_atom_Å3": {"r²SCAN": 8.5, "HSE06": 8.46, "PBEsol": 8.56}, "bulk_modulus_GPa": {"r²SCAN": 255, "HSE06": 258, "PBEsol": 242}, "elastic_constants_in_r²SCAN_GPa": {"C11": 499, "C12": 162, "C13": 119, "C14": 22, "C24": -22, "C33": 503, "C44": 150, "C56": 22, "C66": 168}, "band_gap_eV": {"r²SCAN": 7.15, "HSE06": 8.17, "PBEsol": 6.04}, "gap_under_pressure_meV_per_GPa": {"r²SCAN": 49.6, "HSE06": 51.3, "PBEsol": 49.4}}, "lowest_form": {"charge": 0, "net_spin_μB": 0, "structure_in_r²SCAN": {"point_group_within_0.1_Å": "32", "in_words": "One Ge lies between the sites, with 3 O at 1.95 Å and 2 Al at 2.21 Å. One Al lies between the sites, with 3 O at 1.78 Å and 1 Ge at 2.21 Å. A second has the same distances. A site of Al, which in the perfect crystal has 6 neighbours at a mean 1.91 Å, is empty, with 3 O at 2.03 Å and 3 O at 2.36 Å from its middle. A second has the same distances. The host's other largest moves are O by 0.50 Å, O by 0.50 Å and O by 0.49 Å.", "nearest_atoms_Å": ["Al 0.00 0.00 -2.20", "Ge 0.00 0.00 0.00", "Al 0.00 0.00 2.21", "O 0.99 -1.47 2.32", "O -1.77 -0.12 2.32", "O 0.78 1.59 2.32", "O 0.99 1.47 -2.32", "O -1.77 0.12 -2.32", "O 0.78 -1.59 -2.32", "O -0.98 -1.69 0.00", "O 1.95 0.00 0.00", "O -0.98 1.69 0.00"]}, "Bader_charges_and_volumes_in_r²SCAN": "Ge -0.07 e and 14.4 Å³; Al +2.50 e and 3.5 Å³; Al +2.50 e and 3.5 Å³; the perfect host's Al +2.60 e and 3.1 Å³; the perfect host's O -1.73 e and 12.1 Å³", "elastic_dipole_eV": {"r²SCAN": [46.0, 46.0, 54.6, 0.0, 0.0, 0.0], "HSE06": [46.2, 46.2, 54.5, 0.0, 0.0, 0.0], "PBEsol": [43.5, 43.5, 50.1, 0.0, 0.0, 0.0]}, "relaxation_volume_Å3": {"r²SCAN": 30.8, "HSE06": 30.6, "PBEsol": 30.4}}, "saddle": {"charge": 0, "net_spin_μB": 0, "structure_in_r²SCAN": {"point_group_within_0.1_Å": "-1", "in_words": "One Ge lies between the sites, with 2 O at 1.86 Å and 2 Al at 2.17 Å. One O has 2 Al at 1.67 to 1.74 Å and 1 Ge at 1.86 Å, and lies 0.56 Å from a site of O, which in the perfect crystal has 4 neighbours at a mean 1.91 Å. The host's other largest moves are Al by 0.83 Å, Al by 0.83 Å and O by 0.55 Å.", "nearest_atoms_Å": ["O -0.49 -0.13 -0.78", "Ge 0.49 0.13 0.78", "Al -2.06 0.16 -1.26", "Al 0.43 -1.25 -1.74", "O 1.48 0.39 2.33", "Al 0.84 2.22 0.30", "Al 0.15 -1.96 1.26"]}, "Bader_charges_and_volumes_in_r²SCAN": "Ge -0.01 e and 14.7 Å³; O -1.63 e and 11.0 Å³", "elastic_dipole_eV": {"r²SCAN": [59.0, 53.9, 61.6, -1.8, 10.5, 12.5], "HSE06": [59.3, 54.1, 61.7, -1.8, 10.5, 12.3], "PBEsol": [55.3, 50.1, 57.8, -1.5, 10.4, 11.0]}, "relaxation_volume_Å3": {"r²SCAN": 36.6, "HSE06": 36.4, "PBEsol": 36.1}}, "hop": {"largest_moves_between_its_ends": "Ge by (1.2, -1.0, 0.3) Å, Al by (-0.4, -0.8, 0.0) Å and Al by (-0.4, -0.8, 0.0) Å", "barrier_eV": {"r²SCAN": 2.02, "HSE06": 1.98, "PBEsol": 1.98}, "migration_dipole_eV": {"r²SCAN": [12.9, 7.9, 7.1, -1.8, 10.5, 12.5], "HSE06": [13.1, 7.9, 7.2, -1.8, 10.5, 12.3], "PBEsol": [11.9, 6.6, 7.7, -1.5, 10.4, 11.0]}, "migration_volume_Å3": {"r²SCAN": 5.8, "HSE06": 5.8, "PBEsol": 5.8}, "slopes_of_the_barrier": {"meV_per_%_of_biaxial_strain": {"(0 0 1)": {"r²SCAN": -175, "HSE06": -175, "PBEsol": -146}}, "meV_per_%_of_strain_under_uniaxial_stress": {"[1 0 0]": {"r²SCAN": -98, "HSE06": -99, "PBEsol": -88}, "[0 1 0]": {"r²SCAN": 80, "HSE06": 79, "PBEsol": 76}, "[1 1 0]": {"r²SCAN": -167, "HSE06": -164, "PBEsol": -142}}}, "classical_rates_with_an_assumed_prefactor_of_1e13_per_s": {"at_400_°C": {"log10_of_hops_per_s": {"r²SCAN": -2.2, "HSE06": -1.8, "PBEsol": -1.8}, "factor_at_1_GPa_of_pressure": {"r²SCAN": 0.54, "HSE06": 0.54, "PBEsol": 0.54}, "range_of_the_methods_in_decades": 0.3}, "at_1000_°C": {"log10_of_hops_per_s": {"r²SCAN": 5.0, "HSE06": 5.2, "PBEsol": 5.2}, "factor_at_1_GPa_of_pressure": {"r²SCAN": 0.72, "HSE06": 0.72, "PBEsol": 0.72}, "range_of_the_methods_in_decades": 0.2}}}, "agreement_of_the_methods": "Each of the defect's volumes and slopes has 3 methods. Of the 7 that aren't close to zero, they agree on every sign, and their range is a median 5% of the largest size.", "series_in_r²SCAN": {"hydrostatic_pressure": {"volume_change_%": [-1.5, 0.0, 1.5], "pressure_GPa": [3.96, 0.0, -3.71], "lowest_form": {"change_in_formation_energy_meV": [743, 0, -729], "mean_distance_from_Ge_to_its_3_nearest_O_Å": [1.945, 1.953, 1.962]}, "saddle": {"change_in_formation_energy_meV": [883, 0, -866], "mean_distance_from_Ge_to_its_2_nearest_O_Å": [1.849, 1.859, 1.869]}, "barrier_eV": [2.164, 2.024, 1.888]}, "biaxial_strain_on_(0 0 1)": {"strain_%": [-2.0, -1.0, 0.0, 1.0, 2.0], "stress_GPa": [-12.97, -6.27, 0.0, 5.85, 11.31], "volume_change_per_unit_strain": 1.53, "lowest_form": {"change_in_formation_energy_meV": [1377, 675, 0, -650, -1275], "mean_distance_from_Ge_to_its_3_nearest_O_Å": [1.924, 1.939, 1.953, 1.968, 1.983]}, "saddle": {"change_in_formation_energy_meV": [1613, 823, 0, -847, -1702], "mean_distance_from_Ge_to_its_2_nearest_O_Å": [1.864, 1.86, 1.859, 1.862, 1.869]}, "barrier_eV": [2.26, 2.172, 2.024, 1.827, 1.597]}, "uniaxial_stress_along_[1 0 0]_unless_another_is_named": {"strain_%": [-1.0, 0.0, 1.0], "stress_GPa": [-4.31, 0.0, 4.23], "volume_change_per_unit_strain": 0.54, "lowest_form": {"change_in_formation_energy_meV": [234, 0, -233], "mean_distance_from_Ge_to_its_3_nearest_O_Å": [1.948, 1.953, 1.959]}, "saddle": {"direction": ["[0 1 0]", null, "[1 1 0]"], "change_in_formation_energy_meV": [149, 0, -416], "mean_distance_from_Ge_to_its_2_nearest_O_Å": [1.86, 1.859, 1.859]}, "barrier_eV": [1.94, 2.024, 1.842]}}, "run_times": ["r²SCAN relaxation and search for lower states of the perfect supercell, in the DFT code (190 atoms): 118 s on 8 vCPUs (AMD EPYC).", "r²SCAN relaxation and search for lower states, in the DFT code (191 atoms): 183 s on 8 vCPUs (Intel Xeon).", "r²SCAN relaxations and searches for lower states under strain of the perfect supercell, in the DFT code, 5 runs (190 atoms): 191 to 291 s each on 8 vCPUs (AMD EPYC).", "r²SCAN relaxations and searches for lower states under strain, in the DFT code (191 atoms): 1,440 s on 8 vCPUs (Intel Xeon).", "r²SCAN saddle search and search for lower states, in the DFT code (191 atoms): 404 s on 8 vCPUs (AMD EPYC).", "r²SCAN saddle searches and searches for lower states under strain, in the DFT code (191 atoms): 2,461 s on 8 vCPUs (Intel Xeon).", "HSE06 relaxation and search for lower states of the perfect supercell, in the DFT code (190 atoms): 35 s on one H200.", "HSE06 relaxation and search for lower states, in the DFT code (191 atoms): 855 s on 8 vCPUs (AMD EPYC).", "HSE06 saddle search and search for lower states, in the DFT code (191 atoms): 2,598 s on 8 vCPUs (Intel Xeon).", "PBEsol relaxation and search for lower states of the perfect supercell, in the DFT code (190 atoms): 55 s on 8 vCPUs (AMD EPYC).", "PBEsol relaxation and search for lower states, in the DFT code (191 atoms): 214 s on 8 vCPUs (Intel Xeon).", "PBEsol saddle search and search for lower states, in the DFT code (191 atoms): 239 s on 8 vCPUs (Intel Xeon)."]}